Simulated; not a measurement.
{"formula": "CaAg5In7", "space_group": "Imm2", "property": "plasma frequency and Fermi velocity", "method": {"name": "r²SCAN", "program": "The DFT code and BoltzTraP2 26.3.1", "known_error": "In our tests on 28 metals, its plasma frequencies missed the measured ones by 13% in the median and were mostly too high, most of all in the magnets Fe and FeSn, at 1.7 and 2.6 times the measured."}, "notes": ["BoltzTraP2 interpolated the bands from 863 irreducible k-points. The sums over the Fermi surface are at 300 K, without spin–orbit coupling. The plasma frequency is Drude's, unscreened. All electrons are taken to have one mean free path λ, which isn't calculated. Correlations that make electrons heavier are left out."], "structure": {"cell": {"a": 5.849, "b": 9.913, "c": 9.801}, "sites": [["Ca", "2a", 0, 0, 0], ["Ag", "2b", 0, 0.5, 0.2741], ["Ag", "8e", 0.2482, 0.2492, 0.7485], ["In", "2a", 0, 0, 0.3503], ["In", "2a", 0, 0, 0.6554], ["In", "2b", 0, 0.5, 0.729], ["In", "4d", 0, 0.301, 0.4928], ["In", "4d", 0, 0.3436, 0.0075]], "relaxed_in": "r²SCAN", "starting_structure": "a calculated one from the Alexandria database"}, "values": {"plasma_frequency_eV": 4.83, "rms_fermi_velocity_1e5_m_per_s": 8.13, "resistivity_times_mean_free_path_1e-16_ohm_m2": 18.4, "lowest_plasma_frequency_eV": 4.79, "highest_plasma_frequency_eV": 4.87, "resistivity_times_mean_free_path_along_best_axis_1e-16_ohm_m2": 17.8, "resistivity_times_mean_free_path_along_worst_axis_1e-16_ohm_m2": 18.8}, "ground_state": {"method": "r²SCAN", "program": "dft", "energy_above_hull_meV_per_atom": 20, "magnetic_order": "none"}, "notes_on_the_results": {"notes": ["The plasma frequency is 4.87 eV along c, 4.84 along a and 4.79 along b, with a root mean square of 4.83. On their own k-mesh, these sums have 0.30 states per eV and atom at the Fermi level.", "The resistivity times λ is 17.8 × 10⁻¹⁶ Ω m² along b, 18.6 along a and 18.8 along c, with a harmonic mean of 18.4."]}, "run_times": {"this_property": ["r²SCAN single point with band energies, 7 runs (13 atoms, 160 k-points): from 17 s (bands at 51 k-points) to 78 s (bands at 863 k-points) on 16 vCPUs (AMD EPYC), summing to 5.9 min.", "BoltzTraP2, band interpolation and Boltzmann transport, 4 runs (13 atoms): from 5 s (4 bands, 51 irreducible k-points) to 10 s (5 bands, 863 irreducible k-points) on 4 vCPUs (AMD EPYC), summing to 29 s.", "Together these used 97 vCPU-minutes."]}}